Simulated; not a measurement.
{"formula": "Ba3FeO5", "space_group": "Pnma", "property": "magnetic ground state among collinear orders", "method": {"name": "r²SCAN+U (U = 2.5 eV on Fe)", "program": "dft", "known_error": "On oxides and halides with a U in our tests, it told rightly whether a magnet has a net moment or is an antiferromagnet in 158 of 184, missed measured ordered moments by 0.3 μB on average, and gave an order to 10 of 11 that really have none. Its competing phases and elements may have used one too. Put on one zero, their energies agreed within 0.13 meV per atom in nine of ten, but about one magnetic run in fifty ended in another state."}, "notes": ["The moments are spins alone, and a site's is that within a sphere whose radius is about 0.4 of its atom's shortest bond.", "A label such as O1 counts that element's sites, in the structure's order.", "Another structure of this formula, one from our own calculations in space group I422, lies 15 meV per atom below the crystal.", "A real form can lie above another if it is made at high pressure or temperature. DFT can also misrank two forms, as r²SCAN puts rutile above anatase, and hcp Co above bcc.", "In our tests on oxides, the gap in r²SCAN with a U missed measured ones by 0.5 eV on average, and was about as often too wide as too narrow."], "caution": "Some of these results are doubtful; see the notes after them.", "values": {"magnetic_order": "antiferromagnetic", "kind_of_order_is_decided_in_this_method": true, "net_moment_μB_per_formula_unit": 0.0, "site_moments_μB": {"Fe": [3.01, -3.01], "O1": [0.12, -0.12], "O2": [0.14, -0.14], "O4": [0.1, -0.1]}, "list_of_orders": [{"order": "the ground state's order (spins opposed in half of the Fe–Fe pairs at 5.27 Å and all at 5.44 Å)", "energy_meV_per_magnetic_atom": -2.7}, {"order": "spins opposed in none of the Fe–Fe pairs at 5.27 Å and all at 5.44 Å", "energy_meV_per_magnetic_atom": -2.4}, {"order": "spins opposed in all of the Fe–Fe pairs at 5.27 Å and all at 5.44 Å", "energy_meV_per_magnetic_atom": -1.5}, {"order": "parallel spins", "energy_meV_per_magnetic_atom": 0}]}, "structure": {"cell": {"a": 10.433, "b": 8.344, "c": 7.263}, "sites": [["Ba", "4c", 0.0276, 0.25, 0.1235], ["Ba", "8d", 0.1823, 0.0266, 0.5762], ["Fe", "4c", 0.407, 0.25, 0.8007], ["O", "4c", 0.0032, 0.25, 0.4974], ["O", "4c", 0.2341, 0.25, 0.8401], ["O", "4c", 0.2824, 0.25, 0.3387], ["O", "8d", 0.0644, 0.5546, 0.2137]], "relaxed_in": "r²SCAN+U (U = 2.5 eV on Fe)", "starting_structure": "a calculated one from the Materials Project"}, "ground_state": {"method": "r²SCAN+U", "program": "dft", "energy_above_hull_meV_per_atom": 22}, "notes_on_the_results": {"notes": ["By their coarse meshes of k-points, the list's energies can be several meV off.", "Spins are opposed in half of the Fe–Fe pairs at 5.27 Å and in all at 5.44 Å.", "This is the lowest state found from 13 collinear starts. The list's distances and energies, per Fe, are from rougher runs with fewer k-points, on the structure relaxed from parallel spins. With the full k-points, and relaxed only where that promised a gain, this state lies 2.7 meV per Fe below parallel spins. Relaxing this order promised next to no gain, so its structure is the one to which the parallel start relaxed. The list leaves out further states, from +0.2 up.", "The electrons with a U may settle in several states, and this is the lowest that a search found in this cell."]}}